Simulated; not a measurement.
{"material": "amorphous SiO₂/largely crystalline HfO₂ with an oxide layer of 50% La and 50% Th", "family": "dipole layers between amorphous silica and largely crystalline hafnia", "design": {"dopant": "Th", "codopant": "La", "share": 50}, "added_cations_1e14_per_cm2": {"La": 3.63, "Th": 3.63}, "method": "Learned potentials made this structure. NEP89 quenched the two films, and PET-MAD relaxed them, and then, with every mass set to 25 u, melted the middle of the stack at 5000 K, held it at 3200 K for 4.5 ps, cooled it to 1400 K in 9 ps and then to 100 K, and relaxed it. r²SCAN at 500 eV (PAW, Γ point, dipole correction) then relaxed it for up to 12 steps, towards 0.12 eV/Å. Atoms tagged 0 stayed where the potentials put them, and those tagged 2 moved as one body. The undoped stacks' and crystalline oxides' values were calculated beforehand in the DFT code, with the same PAW files. A threshold shift is the vacuum step of a blank, which is the same stack with a layer of HfO₂, less this stack's.", "check_against_measurements": "This method missed its check: for six elements, differences between mean shifts were 0.32 V off, where 0.25 was allowed and predicting no change gives 0.44. That supports a large change's direction, and not its size. The other quantities are unchecked. No measured shift was compared for Th.", "limits": "There is no silicon channel, gate metal or fixed charge, and the layer was put at the interface by hand. The potentials have no explicit long-range electrostatics. PET-MAD's energies favour large dipoles more than r²SCAN's do, so it probably exaggerates differences between layers. The slab's free faces can set its gap. The melt's height is fixed by an assumed volume for each oxide, which the added thickness mostly repeats.", "note": "This is one small glass. Its step scatters from glass to glass by 0.6 to 1.2 V, depending on the layer, so only the mean of many is a prediction. A state's shares are as the DFT code divides it among the atoms, and another division would give other shares.", "zero_of_the_shifts": "The blank only adds HfO₂ to HfO₂, which should shift nothing, yet its vacuum step lies 0.26 ± 0.05 V from that of the stack with no layer, for an unknown cause. So the zero of these shifts is unsure by about that much, and those from the blank were mostly more negative than the measured ones.", "threshold_shift_of_all_cells_V": {"mean": -0.472, "standard_error": 0.069, "cells": 128, "mean_from_the_stack_with_no_layer": -0.207}, "r2SCAN": {"vacuum_step_hafnia_less_silica_eV": -1.551, "slab_gap_eV": 4.052, "highest_filled_state_shares": {"O": 0.92, "Si": 0.01, "Hf": 0.01, "La": 0.05, "Th": 0.01}, "lowest_empty_state_shares": {"O": 0.39, "Si": 0.0, "Hf": 0.61, "La": 0.0, "Th": 0.0}, "threshold_shift_V": -0.271, "largest_force_left_eV_per_angstrom": 0.096, "dopants": {"La": {"effective_coordination_number": 5.92, "oxygen_bond_angstrom": 2.456, "share_of_its_oxygens_on_Si": 0.38, "share_of_its_oxygens_on_Hf": 0.48}, "Th": {"effective_coordination_number": 5.54, "oxygen_bond_angstrom": 2.313, "share_of_its_oxygens_on_Si": 0.5, "share_of_its_oxygens_on_Hf": 0.33}}, "Si_O_Si_bridges": 42, "oxygens_on_one_Si": 12, "O_O_bonds": 0}, "structure_from_the_learned_potentials": {"cell_angstrom": [10.5, 10.5, 30.0], "elements": "O O Si O O O O O O Si Si Si Si O O Si O Si O O O Si Si O O Si O O Si O O O O Si O Si Si O O Si O O O O O O O O Si O O O Si O O O O Si Si Si Si O Si Si O O O O O Si O O Hf O O Hf O Hf Hf O O O Hf Hf O O Hf O Hf O Hf O O O Hf O Hf O O O O O Hf O O O O O O O O O O O O O O O O Hf O O Hf Hf O O O Hf O O Hf Hf O O O Hf O O Hf Hf O Hf Hf Hf La O O O O La O O Th La Th O O Th La O O O O O O Th", "tags": "1100100101001000111011101110101010011110011010010110010101100001001110102121212121212111222222121111122122221112111121111112112222112222122121221111111111111111111111", "positions_angstrom": [[0.048, 8.454, 15.339], [4.516, 8.444, 10.024], [0.344, 5.976, 6.334], [9.718, 9.804, 5.522], [6.326, 6.197, 14.427], [4.152, 6.838, 8.02], [7.251, 0.693, 5.406], [7.719, 4.976, 11.898], [0.529, 8.757, 7.641], [6.095, 0.853, 10.962], [0.458, 9.596, 9.013], [3.5, 6.407, 6.593], [5.051, 6.777, 13.572], [6.832, 5.11, 6.884], [0.654, 3.058, 8.065], [5.507, 4.121, 6.752], [6.86, 10.42, 9.877], [9.456, 8.633, 11.465], [7.88, 5.605, 9.269], [6.113, 8.684, 8.026], [8.333, 7.961, 18.818], [4.275, 3.014, 9.471], [8.592, 5.646, 10.73], [4.323, 5.068, 6.136], [0.503, 8.46, 12.117], [1.761, 9.331, 11.523], [9.139, 3.971, 16.047], [5.189, 3.599, 8.26], [1.271, 2.073, 9.151], [5.562, 2.706, 5.88], [8.856, 7.174, 11.195], [8.28, 10.356, 7.61], [3.676, 3.101, 12.898], [6.818, 10.139, 8.293], [4.544, 0.043, 5.49], [9.915, 7.03, 15.748], [6.822, 7.312, 15.63], [5.069, 10.305, 11.801], [9.698, 9.313, 9.991], [5.759, 1.071, 6.043], [3.595, 9.379, 7.64], [5.583, 7.746, 12.364], [2.898, 2.226, 9.035], [9.48, 6.137, 7.263], [1.805, 4.746, 11.967], [8.721, 3.647, 7.614], [3.735, 7.748, 5.631], [1.759, 9.184, 9.916], [0.486, 8.895, 6.006], [0.844, 2.605, 10.632], [10.044, 4.906, 10.606], [1.92, 6.02, 6.811], [4.563, 8.34, 8.444], [5.151, 1.925, 10.259], [1.916, 9.595, 5.562], [3.941, 4.234, 10.51], [0.292, 7.362, 5.437], [4.623, 8.758, 11.569], [3.407, 4.413, 12.037], [8.717, 0.44, 6.138], [3.476, 9.358, 6.012], [0.119, 4.393, 5.855], [10.071, 3.192, 6.849], [0.435, 3.912, 11.538], [9.642, 1.796, 6.136], [0.574, 0.648, 8.637], [3.09, 8.546, 12.134], [1.838, 0.318, 12.053], [4.06, 5.69, 12.862], [8.234, 5.179, 7.751], [8.58, 9.482, 12.475], [5.866, 0.78, 7.64], [6.547, 5.682, 23.067], [4.26, 7.64, 14.664], [4.798, 6.795, 22.776], [6.569, 6.753, 19.08], [6.546, 4.309, 24.539], [4.945, 4.155, 20.428], [1.3, 3.018, 24.167], [6.634, 8.117, 20.664], [3.049, 4.309, 24.538], [7.532, 2.54, 14.669], [8.299, 8.268, 24.163], [3.081, 1.059, 19.026], [1.301, 9.524, 22.58], [3.037, 10.274, 20.735], [8.257, 4.097, 20.403], [8.269, 2.723, 18.728], [3.047, 5.682, 23.064], [3.048, 9.559, 24.539], [10.048, 0.435, 23.063], [10.048, 4.312, 24.54], [3.049, 1.868, 24.594], [6.549, 7.118, 24.592], [1.122, 9.248, 20.456], [1.3, 4.273, 22.583], [9.982, 6.703, 19.175], [10.068, 5.449, 20.899], [6.551, 5.468, 20.927], [6.538, 0.164, 20.908], [2.488, 9.709, 14.948], [8.297, 4.273, 22.584], [8.299, 3.018, 24.167], [1.023, 4.942, 18.694], [10.048, 1.87, 24.591], [3.048, 7.118, 24.59], [4.798, 1.547, 22.776], [10.048, 7.121, 24.591], [10.135, 3.565, 12.891], [6.567, 1.392, 17.152], [6.76, 8.841, 15.144], [8.297, 9.523, 22.579], [1.489, 7.639, 19.369], [1.0, 10.414, 18.79], [5.153, 5.205, 18.775], [3.049, 5.01, 20.776], [8.298, 6.798, 22.775], [4.564, 7.791, 19.256], [6.61, 2.921, 20.628], [8.355, 2.176, 16.563], [4.984, 10.46, 18.849], [5.147, 0.539, 14.59], [10.036, 1.487, 19.315], [6.548, 0.432, 23.066], [10.373, 1.955, 17.364], [1.643, 2.33, 19.636], [10.048, 9.561, 24.533], [1.3, 8.268, 24.163], [4.798, 9.52, 22.582], [1.3, 1.55, 22.776], [8.303, 9.287, 20.422], [1.18, 4.104, 20.471], [4.799, 4.271, 22.581], [6.549, 1.868, 24.592], [6.549, 9.559, 24.538], [4.799, 8.266, 24.165], [6.095, 7.217, 17.061], [8.298, 1.549, 22.775], [3.048, 0.432, 23.067], [4.972, 9.272, 20.481], [1.298, 6.798, 22.774], [6.548, 1.444, 19.162], [10.047, 5.684, 23.067], [4.799, 3.017, 24.165], [3.054, 6.284, 18.225], [9.06, 0.551, 15.571], [9.948, 8.132, 20.732], [4.477, 2.461, 19.373], [2.991, 0.673, 17.137], [1.999, 7.357, 14.258], [10.081, 0.16, 20.958], [10.471, 5.918, 14.66], [8.383, 4.487, 13.961], [4.798, 9.754, 16.357], [7.424, 0.277, 13.913], [2.443, 5.822, 16.054], [10.413, 6.69, 17.22], [0.804, 0.1, 16.222], [0.918, 4.082, 16.217], [7.055, 1.468, 12.05], [1.554, 1.923, 15.066], [8.351, 0.263, 19.041], [8.254, 5.478, 18.957], [8.33, 6.755, 15.639], [9.931, 2.94, 20.699], [3.14, 1.135, 13.698]]}, "structure_after_r2SCAN": {"cell_angstrom": [10.5, 10.5, 30.0], "elements": "O O Si O O O O O O Si Si Si Si O O Si O Si O O O Si Si O O Si O O Si O O O O Si O Si Si O O Si O O O O O O O O Si O O O Si O O O O Si Si Si Si O Si Si O O O O O Si O O Hf O O Hf O Hf Hf O O O Hf Hf O O Hf O Hf O Hf O O O Hf O Hf O O O O O Hf O O O O O O O O O O O O O O O O Hf O O Hf Hf O O O Hf O O Hf Hf O O O Hf O O Hf Hf O Hf Hf Hf La O O O O La O O Th La Th O O Th La O O O O O O Th", "tags": "1100100101001000111011101110101010011110011010010110010101100001001110102121212121212111222222121111122122221112111121111112112222112222122121221111111111111111111111", "positions_angstrom": [[0.088, 7.921, 15.494], [4.545, 8.381, 10.026], [0.344, 5.976, 6.334], [9.718, 9.804, 5.522], [6.264, 5.907, 14.368], [4.152, 6.838, 8.02], [7.251, 0.693, 5.406], [7.726, 4.843, 11.909], [0.529, 8.757, 7.641], [6.085, 0.8, 10.977], [0.458, 9.596, 9.013], [3.5, 6.407, 6.593], [5.027, 6.591, 13.546], [6.832, 5.11, 6.884], [0.654, 3.058, 8.065], [5.507, 4.121, 6.752], [6.87, 10.404, 9.878], [9.465, 8.518, 11.428], [7.888, 5.537, 9.283], [6.113, 8.684, 8.026], [8.327, 7.259, 18.786], [4.275, 2.948, 9.44], [8.593, 5.533, 10.749], [4.323, 5.068, 6.136], [0.505, 8.307, 12.078], [1.75, 9.206, 11.505], [9.088, 3.496, 16.016], [5.189, 3.599, 8.26], [1.306, 2.052, 9.11], [5.562, 2.706, 5.88], [8.858, 7.069, 11.159], [8.28, 10.356, 7.61], [3.66, 2.93, 12.902], [6.818, 10.139, 8.293], [4.544, 0.043, 5.49], [9.904, 6.486, 15.757], [6.814, 6.902, 15.635], [5.06, 10.212, 11.79], [9.703, 9.265, 9.985], [5.759, 1.071, 6.043], [3.595, 9.379, 7.64], [5.562, 7.652, 12.411], [2.929, 2.152, 8.938], [9.48, 6.137, 7.263], [1.755, 4.606, 12.078], [8.721, 3.647, 7.614], [3.735, 7.748, 5.631], [1.759, 9.129, 9.893], [0.486, 8.895, 6.006], [0.932, 2.542, 10.609], [10.047, 4.79, 10.634], [1.92, 6.02, 6.811], [4.563, 8.34, 8.444], [5.152, 1.872, 10.252], [1.916, 9.595, 5.562], [3.849, 4.115, 10.5], [0.292, 7.362, 5.437], [4.616, 8.657, 11.575], [3.36, 4.235, 12.043], [8.717, 0.44, 6.138], [3.476, 9.358, 6.012], [0.119, 4.393, 5.855], [10.071, 3.192, 6.849], [0.412, 3.768, 11.551], [9.642, 1.796, 6.136], [0.574, 0.648, 8.637], [3.084, 8.432, 12.112], [1.793, 0.196, 12.034], [4.024, 5.554, 12.789], [8.234, 5.179, 7.751], [8.582, 9.34, 12.454], [5.866, 0.78, 7.64], [6.512, 4.877, 23.051], [4.191, 7.366, 14.668], [4.763, 5.99, 22.76], [6.546, 6.051, 19.036], [6.51, 3.504, 24.524], [4.908, 3.441, 20.394], [1.264, 2.213, 24.152], [6.61, 7.388, 20.618], [3.014, 3.504, 24.522], [7.392, 2.141, 14.744], [8.263, 7.463, 24.147], [3.034, 0.358, 19.04], [1.265, 8.718, 22.565], [2.999, 9.531, 20.739], [8.213, 3.373, 20.39], [8.224, 2.045, 18.735], [3.012, 4.877, 23.049], [3.012, 8.754, 24.523], [10.013, -0.37, 23.047], [10.013, 3.506, 24.524], [3.013, 1.063, 24.578], [6.513, 6.313, 24.576], [1.084, 8.537, 20.415], [1.264, 3.468, 22.568], [9.963, 5.986, 19.163], [10.04, 4.714, 20.88], [6.512, 4.728, 20.915], [6.499, -0.582, 20.889], [2.366, 9.395, 14.788], [8.261, 3.468, 22.569], [8.263, 2.213, 24.151], [1.04, 4.252, 18.672], [10.013, 1.065, 24.576], [3.012, 6.313, 24.574], [4.763, 0.742, 22.761], [10.013, 6.316, 24.575], [10.068, 3.271, 12.826], [6.54, 0.781, 17.132], [6.76, 8.453, 15.223], [8.261, 8.718, 22.563], [1.452, 6.942, 19.322], [0.963, 9.734, 18.76], [5.142, 4.487, 18.732], [3.023, 4.284, 20.795], [8.262, 5.992, 22.76], [4.532, 7.056, 19.265], [6.566, 2.19, 20.604], [8.315, 1.713, 16.578], [4.927, 9.748, 18.818], [5.062, 0.125, 14.56], [9.996, 0.786, 19.308], [6.512, -0.373, 23.051], [10.324, 1.407, 17.39], [1.613, 1.612, 19.683], [10.012, 8.756, 24.517], [1.264, 7.463, 24.148], [4.762, 8.715, 22.566], [1.264, 0.745, 22.76], [8.274, 8.561, 20.389], [1.159, 3.393, 20.448], [4.764, 3.466, 22.566], [6.514, 1.063, 24.577], [6.513, 8.754, 24.522], [4.763, 7.461, 24.15], [6.086, 6.643, 17.045], [8.262, 0.744, 22.76], [3.012, -0.373, 23.052], [4.938, 8.548, 20.457], [1.262, 5.993, 22.759], [6.505, 0.733, 19.133], [10.012, 4.878, 23.052], [4.764, 2.212, 24.149], [3.056, 5.632, 18.165], [9.032, 0.171, 15.474], [9.922, 7.404, 20.709], [4.43, 1.751, 19.369], [2.921, 0.139, 17.134], [1.936, 6.927, 14.143], [10.042, -0.577, 20.941], [10.421, 5.468, 14.58], [8.28, 4.049, 13.918], [4.709, 9.269, 16.292], [7.316, -0.034, 13.909], [2.392, 5.433, 15.98], [10.322, 5.934, 17.19], [0.754, -0.347, 16.137], [0.852, 3.64, 16.178], [7.016, 1.363, 12.118], [1.53, 1.57, 15.091], [8.308, -0.432, 19.031], [8.221, 4.772, 18.954], [8.308, 6.322, 15.579], [9.895, 2.224, 20.686], [3.124, 0.894, 13.686]]}, "run_times": ["melt and quench of 2 cells with the learned potential PET-MAD, 64 runs (166 atoms): 2,621 to 6,286 s each on 4 vCPUs (AMD EPYC, Intel Xeon).", "r²SCAN relaxation, 128 runs (166 atoms): 142 to 2,035 s each on 16 vCPUs (AMD EPYC, Intel Xeon).", "HSE06 single point, 4 runs (166 atoms): 445 to 639 s each on 16 vCPUs (AMD EPYC)."]}